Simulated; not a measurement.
{"formula": "RbCdRuCl6", "space_group": "C2", "property": "band gap", "method": {"name": "HSE06, without phonons or spin–orbit coupling", "program": "dft", "known_error": "In our one test on a magnet of a 4d or 5d metal HSE06's gap was about 2 eV wider than the measured one, and in 44 magnetic insulators of 3d metals it missed by 0.7 eV on average."}, "notes": ["HSE06's band edges were sought on its k-mesh, at points where the ground state's bands lie at or near their edges, and where its own levels pointed to a narrower gap. So a place that symmetry doesn't fix is usually taken from those bands, and is only rough.", "An atomic sphere holds only a third to three quarters of a 4d or 5d ion's spin.", "Coordinates of k are in the reciprocal axes of the conventional cell.", "The remaining notes are on the crystal's structure and ground state.", "r²SCAN+rVV10 can choose the wrong magnetic order, or give one to a crystal that really has none."], "caution": "The crystal's structure or ground state is in some doubt; see the notes after the results.", "structure": {"cell": {"a": 15.562, "b": 11.151, "c": 6.57, "beta": 114.34}, "sites": [["Rb", "2a", 0, 0, 0], ["Rb", "2b", 0, 0.4689, 0.5], ["Cd", "4c", 0.2464, 0.815, 0.7226], ["Ru", "4c", 0.2479, 0.1514, 0.7681], ["Cl", "4c", 0.1464, 0.2832, 0.8486], ["Cl", "4c", 0.1483, 0.166, 0.3833], ["Cl", "4c", 0.1524, 0.6558, 0.843], ["Cl", "4c", 0.1528, 0.5059, 0.2863], ["Cl", "4c", 0.1533, 0.9915, 0.7958], ["Cl", "4c", 0.1584, 0.805, 0.2876]], "relaxed_in": "r²SCAN+rVV10", "starting_structure": "a calculated one from the Alexandria database"}, "values": {"band_gap_eV": 2.08, "gap_type": "direct", "valence_top_at": "near k = (0.56, 0, −0.48)", "conduction_bottom_at": "near k = (0.56, 0, −0.48)", "least_direct_gap_eV": 2.08, "sizes_of_the_largest_moments_within_atomic_spheres_μB": {"Ru": 0.76}}, "ground_state": {"method": "r²SCAN+rVV10", "program": "dft", "energy_above_hull_meV_per_atom": 48, "band_gap_eV": 0.59, "magnetic_order": "ferromagnetic", "kind_of_order_is_decided_in_this_method": false}, "notes_on_the_results": {"notes": ["Both edges belong to the minority spin.", "The valence bands are as high at the zone-boundary point k = (0.5, 0.5, −0.5), to within 0.01 eV.", "The conduction bands are as low at the zone-boundary point k = (1, 0, −0.5), to within 0.01 eV.", "The remaining notes are on the crystal's structure and ground state.", "The crystal's relaxation began in space group P312 with 9 atoms in the primitive cell, and didn't keep that symmetry.", "The ground state leaves out spin–orbit coupling, which is strong on Ru, and can change or remove the moments, and with them the order and any gap."]}, "run_times": {"this_property": ["HSE06 single point with band energies (18 atoms, 18 k-points, bands at 6 k-points, spin-polarised): 3.3 min on 16 vCPUs (Intel Xeon)."]}}